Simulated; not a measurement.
{"formula": "BiInTa2O8", "space_group": "P-1", "property": "spin–orbit splittings at the band edges", "method": {"name": "r²SCAN with spin–orbit coupling", "program": "dft", "known_error": "In our tests on 11 semiconductors with no atom heavier than tellurium, r²SCAN's split-off energies were typically 5% under the measured ones (in Carrier and Wei, arXiv:cond-mat/0403409), while its gaps are usually too narrow, and its spin splittings have had only one test against measurement (Sakano et al., arXiv:1205.3005)."}, "notes": ["The bands, and so the gap, were made self-consistent with spin–orbit coupling, with no atom moved.", "The crystal has an inversion, which with time reversal keeps every level twofold, so no band's spins are split.", "Coordinates of k are in the reciprocal axes of the conventional cell.", "The remaining notes are on the crystal's structure and ground state.", "With spin–orbit coupling a gap in r²SCAN is usually too narrow, so it needn't be nearer the real one than the gap without."], "caution": "The crystal's structure or ground state is in some doubt; see the notes after the results.", "structure": {"cell": {"a": 5.368, "b": 7.643, "c": 7.599, "alpha": 79.32, "beta": 91.86, "gamma": 88.59}, "sites": [["Bi", "2i", 0.2523, 0.3693, 0.3799], ["In", "2i", 0.2814, 0.8666, 0.3183], ["Ta", "2i", 0.2212, 0.3196, 0.8458], ["Ta", "2i", 0.2481, 0.8255, 0.8209], ["O", "2i", 0.0687, 0.1037, 0.301], ["O", "2i", 0.0089, 0.3153, 0.6123], ["O", "2i", 0.0886, 0.8008, 0.0625], ["O", "2i", 0.1354, 0.5643, 0.8286], ["O", "2i", 0.3682, 0.0595, 0.8218], ["O", "2i", 0.4306, 0.2917, 0.057], ["O", "2i", 0.5241, 0.6254, 0.3348], ["O", "2i", 0.4109, 0.8213, 0.5941]], "relaxed_in": "r²SCAN", "starting_structure": "a calculated one from the Materials Project"}, "values": {"r²SCAN_gap_without_the_coupling_eV": 3.61, "r²SCAN_gap_with_the_coupling_eV": 3.48, "valence_top_at": "near k = (0.33, 0.06, −0.02)", "conduction_bottom_at": "near k = (0.42, −0.15, 0.35)", "valence_spin_splitting_meV": 0, "valence_spin_splitting_coefficient_α_eV_Å": 0, "conduction_spin_splitting_meV": 0, "conduction_spin_splitting_coefficient_α_eV_Å": 0}, "ground_state": {"method": "r²SCAN", "program": "dft", "energy_above_hull_meV_per_atom": 29, "magnetic_order": "none"}, "notes_on_the_results": {"notes": ["Without the coupling, neither edge is a threefold level that lies clear of the other bands, so no split-off energy is given.", "The remaining notes are on the crystal's structure and ground state.", "The crystal's relaxation moved far from the starting structure.", "Without spin–orbit coupling, a wide gap in r²SCAN of an oxide of Bi is typically within about 10% of the measured edge of absorption."]}, "run_times": {"this_property": ["r²SCAN+SOC single point with band energies (24 atoms, 36 k-points, with a search for the band edges over many further k-points): 24 s on 16 vCPUs (AMD EPYC)."]}}